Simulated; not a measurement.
{"formula": "CaMgBiI", "space_group": "R-3m", "property": "band gap", "method": {"name": "HSE06, without phonons or spin–orbit coupling, but for the values that name the coupling", "program": "dft", "known_error": "In our tests on 56 compounds of Tl, Pb or Bi, HSE06 without spin–orbit coupling missed the measured gap by 0.5 eV on average, and was usually too wide."}, "notes": ["HSE06's band edges were sought on its k-mesh, at points where the ground state's bands lie at or near their edges, and where its own levels pointed to a narrower gap. So a place that symmetry doesn't fix is usually taken from those bands, and is only rough.", "The change that spin–orbit coupling makes to the gap is from HSE06 made self-consistent with it.", "In our tests on 16 gaps under 4 eV, HSE06 with the coupling was 0.2 eV narrower than measured on average, and it can be 1 eV narrower in an ionic crystal.", "Coordinates of k are in the reciprocal axes of the conventional cell."], "values": {"band_gap_eV": 1.89, "gap_type": "indirect", "valence_top_at": "Γ", "conduction_bottom_at": "zone-boundary point k = (0, 0.5, 1)", "least_direct_gap_eV": 2.13, "least_direct_gap_at": "near k = (0, 0, 0.61)", "band_gap_with_spin_orbit_eV": 1.27, "least_direct_gap_with_spin_orbit_eV": 1.53}, "structure": {"cell": {"a": 4.671, "c": 43.374}, "sites": [["Ca", "6c", 0, 0, 0.0895], ["Mg", "6c", 0, 0, 0.3109], ["Bi", "6c", 0, 0, 0.3793], ["I", "6c", 0, 0, 0.2056]], "relaxed_in": "r²SCAN+rVV10", "starting_structure": "a calculated one from the Alexandria database"}, "ground_state": {"method": "r²SCAN+rVV10", "program": "dft", "energy_above_hull_meV_per_atom": 13, "band_gap_eV": 1.69, "band_gap_with_spin_orbit_eV": 1.13, "magnetic_order": "none"}, "run_times": {"this_property": ["HSE06 single point with band energies, 2 runs (8 atoms): 5 s (16 k-points, bands at 1 k-point) and 49 s (49 k-points, bands at 4 k-points) on 16 vCPUs.", "HSE06+SOC single point with band energies (8 atoms, 16 k-points, bands at 1 k-point): 43 s on 16 vCPUs (Intel Xeon).", "Together these used 26 vCPU-minutes."]}}